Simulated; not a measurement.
{"formula": "Co2TiSi", "space_group": "Fm-3m", "property": "relaxed structure and ground state", "method": {"name": "r²SCAN", "program": "VASP 6.6.1", "in_general": "The crystal is relaxed with density functional theory in VASP, a plane-wave PAW code, using r²SCAN, a meta-GGA functional, with spin. DFT starts from a learned potential's guess (PET-MAD or PET-OMat) where that lies near the starting structure, and from the starting structure too where the guess goes far. A few collinear magnetic orders are tried wherever a moment survives, and the relaxation keeps the starting symmetry unless such an order lowers it. All this is at 0 K, for perfectly ordered crystals, without zero-point energy, spin–orbit coupling, a Hubbard U or long-range dispersion forces. VASP gives the energies, forces and stresses, and our own optimiser moves the atoms and the cell, with the stress corrected for the finite cutoff.", "caveats": ["r²SCAN puts the magnetic metals Cr, Fe and Co too low in energy beside many of their compounds, so one that has been made can seem unstable, most of all where that element is among its competing phases. In our tests, the formation energies of CoSb, Co₂P, Zr₂Co, HfCo₂, FeGe, FeSi and Cr₃Si lay about 0.1 to 0.2 eV per atom above measured ones, but those of Pt's alloys with Cr or Fe (CrPt₃, FePt, FePt₃ and Fe₃Pt) lay about as far below."]}, "notes": ["r²SCAN puts the magnetic metals Cr, Fe and Co too low in energy beside many of their compounds, so one that has been made can seem unstable, most of all where that element is among its competing phases. In our tests, the formation energies of CoSb, Co₂P, Zr₂Co, HfCo₂, FeGe, FeSi and Cr₃Si lay about 0.1 to 0.2 eV per atom above measured ones, but those of Pt's alloys with Cr or Fe (CrPt₃, FePt, FePt₃ and Fe₃Pt) lay about as far below."], "values": {"volume_Å3_per_atom": 11.64, "density_g_per_cm3": 6.91, "formation_energy_eV_per_atom": -0.687, "cohesive_energy_eV_per_atom": 5.37, "band_gap_eV": 0.0, "magnetic_order": "ferromagnetic", "net_spin_moment_μB_per_formula_unit": 2.0, "largest_atomic_spin_moment_μB": 1.17}, "structure": {"cell": {"a": 5.711}, "sites": [["Co", "8c", 0.25, 0.25, 0.25], ["Ti", "4a", 0, 0, 0], ["Si", "4b", 0.5, 0.5, 0.5]], "relaxed_in": "r²SCAN", "starting_structure": "a calculated one from the Materials Project", "before_relaxation": {"space_group": "Fm-3m", "cell": {"a": 5.716}, "sites": [["Co", "8c", 0.25, 0.25, 0.25], ["Ti", "4a", 0, 0, 0], ["Si", "4b", 0.5, 0.5, 0.5]]}}, "notes_on_the_results": {"notes": ["Relaxed Co₂TiSi: space group Fm-3m, 4 atoms in the primitive cell, 11.64 Å³ per atom, 6.91 g/cm³", "Neighbours: Co has 4 Si at 2.47 Å, 4 Ti at 2.47 Å and 6 Co at 2.86 Å. Ti has 8 Co at 2.47 Å and 6 Si at 2.86 Å. Si has 8 Co at 2.47 Å and 6 Ti at 2.86 Å.", "Formation energy: −0.687 eV per atom, from ferromagnetic fcc Co (space group Fm-3m, lower in r²SCAN than its usual form), ω-Ti (space group P6/mmm, lower in r²SCAN than its usual form) and Si (space group Fd-3m).", "Cohesive energy: 5.37 eV per atom, from free atoms. The elements' own are Co 4.70, Ti 4.67, Si 4.67. These all leave out spin–orbit coupling, which usually lowers a free atom's energy more than a bound one's, and so would probably lower the crystal's cohesive energy by up to about 0.06 eV per atom.", "Magnetism: ferromagnetic, with a net moment of 2.00 μB per formula unit (μ₀M = 0.500 T). The moments within atomic spheres, whose radii are about 0.4 of each atom's shortest bond and so grow with it, are Co 1.17, Ti −0.13 μB.", "This is the lowest state found from eight collinear starts. On the structure relaxed from parallel spins, rougher runs with fewer k-points give the states these energies in meV per Co, by the share of Co–Co pairs that are opposed: parallel, 0; 1/6 at 2.85 Å, +76; 1/3 at 2.85 Å, +146; half at 2.85 Å, +156; all at 2.85 Å (0.3 μB on Co), +346. With each relaxed and with the full k-points, the best other state of short period lies 145 meV per Co higher. An order that turns over less often, as with two layers up and two down, or unevenly, as with one spin in four, lies closer to parallel spins, at +76 meV per Co in the rougher runs, but isn't counted as the best other state. The list leaves out further states, from +189 up.", "Band gap (r²SCAN): none, so it is a metal. Its electrons could fill whole bands, but these overlap the next by at least 0.80 eV. The density of states at the Fermi level, averaged over about 0.1 eV, is 0.21 per eV per atom. Its spin polarisation is 100%, in favour of the majority spin. It is a half-metal: the minority spin has a gap of 1.28 eV, with the Fermi level 0.63 eV above the gap's lower edge."]}, "run_times": {"this_calculation": ["VASP, r²SCAN single point, 10 runs: from 43 s (4 atoms, 8×8×8 k-mesh, light settings) to 25 min (16 atoms, 128 k-points, spin-polarised, light settings) on 4 vCPUs (AMD EPYC), summing to 72 min.", "VASP, r²SCAN single point (8 atoms, 490 k-points, spin-polarised): 8.8 min on 16 vCPUs (AMD EPYC).", "The learned potential PET-OMat, finite-difference Hessian to precondition DFT's relaxation, 5 runs: from 6 s (4 atoms) to 9 s (8 atoms) on 4 vCPUs (AMD EPYC), summing to 40 s.", "VASP, r²SCAN relaxation (4 atoms, 432 k-points, spin-polarised, 2 steps): 2.6 min on 4 vCPUs (AMD EPYC).", "VASP, r²SCAN relaxation, 4 runs (spin-polarised): from 2.5 min (4 atoms, 13×13×13 k-mesh, 2 steps) to 15 min (8 atoms, 242 k-points, 3 steps) on 16 vCPUs, summing to 39 min.", "VASP, r²SCAN single point with band energies (4 atoms, 13×13×13 k-mesh, bands at 114 k-points, spin-polarised): 3.3 min on 16 vCPUs (AMD EPYC).", "Together these used 19 vCPU-hours."]}}